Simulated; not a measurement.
{"formula": "LaMg2ZnP3", "space_group": "P6_3/mmc", "property": "large polarons", "method": {"name": "r²SCAN, by Fröhlich's model and Feynman's solution of it, from the band masses, the Born charges and the vibrations at Γ", "program": "dft", "known_error": "In our tests on six simple semiconductors and halides, the electrons' coupling lay within 20% of the value that follows from measurements in five (listed by Devreese, arXiv:cond-mat/0004497) and was half of it in CuCl (whose measured phonon we took from memory), and holes, edges of d or f bands and compounds of Pb, Bi or Po weren't tested."}, "notes": ["Masses are in electron masses, at the polar phonons' energy from each band edge, and α is the Fröhlich coupling. The model leaves out short-range forces, which can trap a carrier whatever its α."], "caution": "Some of these results are doubtful; see the notes after them.", "values": {"electron_frohlich_coupling": 0.956, "electron_polaron_binding_meV": 30, "electron_polaron_mass_m_e": 0.6, "hole_frohlich_coupling": 0.966, "hole_polaron_binding_meV": 30, "hole_polaron_mass_m_e": 0.73, "mean_longitudinal_polar_phonon_meV": 31}, "structure": {"cell": {"a": 4.13, "c": 21.55}, "sites": [["La", "2a", 0, 0, 0], ["Mg", "4f", "1/3", "2/3", 0.6328], ["Zn", "2c", "1/3", "2/3", 0.25], ["P", "2d", "1/3", "2/3", 0.75], ["P", "4f", "1/3", "2/3", 0.0834]], "relaxed_in": "r²SCAN", "starting_structure": "a calculated one, made by putting other elements into a structure from the Materials Project or the Crystallography Open Database and relaxing it with the learned potential PET-OMat"}, "ground_state": {"method": "r²SCAN", "program": "dft", "energy_above_hull_meV_per_atom": 0, "magnetic_order": "none"}, "notes_on_the_results": {"notes": ["ε∞ is 8.95 and ε₀ is 18.1, and 1/ε∞ − 1/ε₀, as a mean over directions, is 0.0569. The longitudinal polar modes that screen most lie between 8 and 51 meV. One mean stands for them only roughly.", "Electrons, at M: the conductivity mass is 0.49, and α uses ⟨√m⟩² = 0.57. Summed over the polar modes, α is 0.96, and with a mean phonon of 31 meV the length √(ħ/2mω) is 14.6 Å. The polaron is bound by 30.2 meV, and its mass is 0.60. With the band's anisotropy, the coupling adds to the polaron's mass, to first order, as α = 1.14 would in a round band. By direction and band, the masses run from about 0.22 to 1.1 or more, so one mass stands for them only roughly.", "Holes, at Γ: the conductivity mass is 0.59, and α uses ⟨√m⟩² = 0.55, over 2 bands. Summed over the polar modes, α is 0.97, and with a mean phonon of 31 meV the length √(ħ/2mω) is 14.9 Å. The polaron is bound by 30.3 meV, and its mass is 0.73. With the band's anisotropy, the coupling adds to the polaron's mass, to first order, as α = 1.16 would in a round band. By direction and band, the masses run from about 0.11 to 3.7 or more, so one mass stands for them only roughly.", "Each band within 0.12 eV of an edge is calculated out to 0.4 Å⁻¹ from it, and interpolated smoothly between the calculated directions. The conductivity mass is from the carriers' mean squared speed in those bands, by Boltzmann's weights. Their kT is set to two fifths of the phonons' energy, so that a parabolic band's current would be carried at that energy.", "For the coupling and the range of masses, a band is taken as a parabola in each direction, which understates α and the polaron's mass where it flattens further out. Where it doesn't reach the phonons' energy, the parabola is fitted where it comes nearest to that, and is rough. In the coupling, a split-off band counts by its Boltzmann factor at 300 K, or is left out if it's over 0.04 eV away and flat in some direction. A polaron's mass is the conductivity mass times the factor that Feynman's whole solution gives for the ellipsoid that best fits its band.", "With so narrow a calculated gap, ε∞ and a light band's mass can be far off, and the polarons' values with them.", "The remaining notes are on the crystal's structure and ground state.", "At its size, the gap in r²SCAN is typically 20 to 40% too narrow, by our tests, and can be under half the real one."]}, "run_times": {"this_property": ["r²SCAN DFPT Γ-point phonons, permittivity and Born charges with their ground state (14 atoms, 98 k-points, 200-point k-mesh for the density and further k-points of its own for the field's response): 96 s on 16 vCPUs (AMD EPYC).", "r²SCAN single point with band energies, 2 runs (14 atoms, 128 k-points): 8 s (bands at 49 k-points) and 9 s (bands at 42 k-points) on 16 vCPUs (AMD EPYC).", "r²SCAN single point with band energies (14 atoms, 128 k-points, bands at 169 k-points): 66 s on 4 vCPUs (Intel Xeon).", "Together these used 35 vCPU-minutes."]}}